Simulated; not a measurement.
{"formula": "FeSb2Se4", "space_group": "C2/m", "property": "refractive index and optical absorption", "method": {"name": "r²SCAN+rVV10 by independent particles, moved to HSE06's gap, without excitons, local fields, phonons or spin–orbit coupling", "program": "dft", "known_error": "We have no test on magnets, and in our tests on 54 other crystals with direct gaps over 1.2 eV, it missed the refractive index measured below the gap by 3% on average."}, "notes": ["HSE06 can open a false gap in a magnetic chalcogenide, pnictide or intermetallic compound of V, Cr, Fe, Co or Ni that is really a metal, or make a real gap far too wide: in one of our tests three times the measured one.", "The onsets share the error of HSE06's gap. In our tests on 44 magnetic insulators of 3d metals, HSE06 missed the measured gap, mostly an edge of absorption, by 0.7 eV on average, and was usually too wide.", "The remaining notes are on the crystal's structure and ground state.", "Without a U, the gap in r²SCAN+rVV10 of a compound with moments on an open d shell can be several times too narrow.", "r²SCAN+rVV10 can choose the wrong magnetic order, or give one to a crystal that really has none."], "caution": "Some of these results are doubtful; see the notes after them.", "structure": {"cell": {"a": 12.898, "b": 3.946, "c": 15.376, "beta": 114.63}, "sites": [["Fe", "2a", 0, 0, 0], ["Fe", "2d", 0, 0.5, 0.5], ["Sb", "4i", 0.147, 0, 0.3767], ["Sb", "4i", 0.223, 0, 0.8657], ["Se", "4i", 0.1516, 0, 0.55], ["Se", "4i", 0.1542, 0, 0.1697], ["Se", "4i", 0.3865, 0, 0.0401], ["Se", "4i", 0.4867, 0, 0.3262]], "relaxed_in": "r²SCAN+rVV10", "starting_structure": "a calculated one from the Open Quantum Materials Database"}, "values": {"refractive_index_at_long_wavelengths": 3.54, "electronic_permittivity": 12.5, "refractive_index_at_589_nm": 4.4, "refractive_index_at_589_nm_by_polarisation": {"nearly perpendicular to the ab plane": 3.95, "at 41° from a": 4.48, "at 41° from b": 4.74}, "birefringence_at_long_wavelengths": 0.405, "birefringence_at_589_nm": 0.797, "abbe_number": null, "onset_of_direct_absorption_at_1_per_μm_eV": 1.59, "onset_above_band_gap_eV": 0.2, "onset_of_direct_absorption_at_10_per_μm_eV": 2.19, "direct_absorption_at_589_nm_per_μm": 6.9, "efficiency_of_an_ideal_solar_cell_0.5_μm_thick_by_direct_absorption_percent": 25.5}, "ground_state": {"method": "r²SCAN+rVV10", "program": "dft", "energy_above_hull_meV_per_atom": 40, "magnetic_order": "antiferromagnetic", "kind_of_order_is_decided_in_this_method": false}, "notes_on_the_results": {"notes": ["Every transition is moved up by 0.95 eV, which makes the least direct gap 1.59 eV, as in HSE06. The band gap in HSE06 is 1.39 eV, and without phonons nothing is absorbed between the two.", "The transition across r²SCAN+rVV10's least direct gap is weak: its Kane energy 2|p|²/m is 0.05 eV, as a mean over polarisations. The first transition at that point whose mean Kane energy is 1 eV or more lies 1.00 eV higher.", "The polarisations' onsets lie close together: their spread, from where one reaches 1 per μm to where all do, is 0.04 eV.", "Up to 9 eV, the mean ε₂, smoothed, has a peak of 20 at 3.9 eV.", "Light of 589 nm lies above the direct gap, so the index there is the real part of a complex one, which we haven't tested and which can change fast with the wavelength. The mean index rises by 0.4615 from 656 to 486 nm, for an Abbe number of 7.4, which doesn't count, since the crystal absorbs at or near those wavelengths.", "Sunlight (AM1.5G) offers 33.3 mA/cm² above the band gap of 1.39 eV, of which a film 500 nm thick on a mirror, with no reflection at its front, absorbs 25.5 by direct transitions. With only the radiative loss of a perfect absorber with that gap, a film's efficiency would be 25.5%. That is as uncertain as the absorption near the edge.", "The shift exceeds the gap that it corrects, so the strength of the absorption near the edge is uncertain. Where that absorption is strong, the index is uncertain too, even at long wavelengths. In a magnet one shift for all transitions is crude, and those within an ion's own shell, which colour many such crystals, are missing. Its magnetic order, with its orbitals, has less symmetry than the given structure, and so adds to any difference between polarisations. Domains, or warmth, would average that part out. Local fields would lower the index and the absorption most for light polarised perpendicular to its layers. In our tests on four layered semiconductors, that index less the one within the layers was 0.2 to 0.6 too high, so a large birefringence may be half the real one, and a small one many times too small or of the wrong sign. If p, d or f levels of Sb form a band edge, spin–orbit coupling mixes them, which can brighten a weak or forbidden transition, though not one that parity forbids.", "The remaining notes are on the crystal's structure and ground state.", "The magnetic order is undecided, since an order in a larger cell might lie lower by a rougher run, and the search that included it couldn't be completed.", "In its magnetic order, a distortion strains the crystal by up to 0.7% and shifts atoms by up to 0.03 Å, which is averaged out in the structure that is given."]}, "run_times": {"this_property": ["HSE06 single point with band energies (28 atoms, 12 k-points, bands at 7 k-points, spin-polarised): 69 min on 32 vCPUs (Intel Xeon).", "r²SCAN+rVV10 single point with independent-particle optics, with its SCF unconverged, 3 runs (28 atoms, 72 k-points, spin-polarised): from 7.1 min (1 k-point for the optics, 62 empty bands) to 11 min (149 empty bands) on 16 vCPUs, summing to 27 min.", "r²SCAN+rVV10 single point with independent-particle optics, 2 runs (28 atoms, 72 k-points, spin-polarised): 23 min (1 k-point for the optics, 62 empty bands) and 1.8 h (149 empty bands) on 32 vCPUs (AMD EPYC).", "Together these used 113 vCPU-hours."]}}